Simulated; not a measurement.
{"formula": "GdNbO4", "space_group": "I4_1/a", "property": "orbital make-up of the electronic states", "method": {"name": "r²SCAN, with Löwdin's projections of the states", "program": "our DFT code", "known_error": "In our tests on 61 crystals, our DFT code and VASP agreed within 0.05 eV on a centre and 1 point on a share nine times in ten, but another choice of orbitals often changes a share by 10 to 60% of itself, and typically moves a centre by 0.1 eV, or by 0.3 for an early metal's d and 0.7 for a metal's p."}, "notes": ["Our DFT code projects the states on free atoms' orbitals, made orthogonal by Löwdin's method, and our own script averages over energy, so counts and shares are approximate.", "A shell's centre is the mean energy of the middle 80% of its filled states, over all its element's atoms, and its marks are the means around their 10% and 90% points. Its count includes its share of the bonds, so a formally empty shell has one too.", "What a shell has below the lowest energy that is counted, as in the 2s bands of N, O and F, is left out, so its count can be short.", "r²SCAN puts Gd's filled 4f states about 3 eV too high, and its empty ones too low.", "Energies are from the valence-band top, and states are counted down to −12 eV. A shell may have gaps between its marks, so its centre is a mean and needn't be a level. Weight in a distant band can pull a mark far out, and the centre too.", "The shares of the highest filled and the lowest empty state are means over any states that are degenerate with them. Those within 0.3 eV can differ, since a flatter band nearby can outweigh that state.", "The rest of the states lies in shells that aren't named, such as most elements' outer s, or in no orbital, as between the atoms. Most metals' empty p shells aren't projected on, so their neighbours' counts and shares take in part of that weight.", "The d shell of Gd is wide enough to take in part of the neighbours' states, so its weight in the filled states can be too high.", "These states are calculated without spin–orbit coupling, which would split Gd 4f.", "The remaining notes are on the crystal's structure and ground state.", "In a wide-gap oxide of Ti, V, Nb, Ta, Mo or W, the gap in r²SCAN is typically 0 to 15% below the measured edge of absorption, by our tests.", "r²SCAN can choose the wrong magnetic order, or give one to a crystal that really has none."], "structure": {"origin_choice": 2, "cell": {"a": 5.25, "c": 11.139}, "sites": [["Gd", "4a", 0, 0.25, 0.125], ["Nb", "4b", 0, 0.25, 0.625], ["O", "16f", 0.1732, -0.0018, 0.2863]], "relaxed_in": "r²SCAN", "starting_structure": "a calculated one from the Open Quantum Materials Database"}, "values": {"filled_shells": {"Gd 5d": {"electrons_per_atom": 1.1, "centre_eV": -2.8, "lower_mark_eV": -4.1, "upper_mark_eV": -1.0}, "Gd 4f": {"electrons_per_atom": 7.1, "centre_eV": -2.01, "lower_mark_eV": -2.5, "upper_mark_eV": -1.4}, "Nb 4d": {"electrons_per_atom": 2.6, "centre_eV": -3.28, "lower_mark_eV": -4.2, "upper_mark_eV": -1.7}, "O 2p": {"electrons_per_atom": 4.8, "centre_eV": -2.04, "lower_mark_eV": -3.9, "upper_mark_eV": -0.4}}, "shares_within_0.3_eV_of_the_valence_band_top_percent": {"O 2p": 94, "Gd 4f": 2, "Gd 5d": 1, "Nb 4d": 1, "the rest": 2}, "shares_within_0.3_eV_of_the_conduction_band_bottom_percent": {"Nb 4d": 61, "O 2p": 15, "Gd 4f": 13, "Gd 5d": 8, "the rest": 4}, "shares_of_the_highest_filled_state_percent": {"O 2p": 97, "Gd 4f": 1, "the rest": 2}, "shares_of_the_lowest_empty_state_percent": {"Nb 4d": 66, "O 2p": 13, "Gd 5d": 12, "Gd 4f": 6, "the rest": 3}}, "ground_state": {"method": "r²SCAN", "program": "our DFT code", "energy_above_hull_meV_per_atom": 0, "magnetic_order": "antiferromagnetic"}, "run_times": {"this_property": ["Our DFT code, r²SCAN single point with density of states (12 atoms, 6×6×6 k-mesh, 12×12×12 k-mesh for the density of states, spin-polarised): 65 s on 16 vCPUs (AMD EPYC)."]}}